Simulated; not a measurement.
{"formula": "Cm2Cu2I", "space_group": "P-6m2", "property": "electric field gradients and quadrupole couplings", "method": {"name": "r²SCAN+rVV10", "program": "dft", "known_error": "In our tests on 74 crystals, none a known magnet or with a U, 83 quadrupole couplings lay typically 10% from the measured ones, but small ones can be far off, and in four salts with nearly degenerate d orbitals Fe's Mössbauer splittings were mostly 1.6 to 3 times too large."}, "notes": ["The gradients are for atoms at rest. Vzz is the tensor's principal value of largest size. A coupling is the size of eQVzz/h, for the isotope's tabulated quadrupole moment Q (Stone, IAEA, INDC(NDS)-0833, 2021). A site's number counts its element's sites in the structure's order.", "Spin–orbit coupling is left out, which can move the gradients at and beside Cm and I. In our tests it moved some heavy elements' by next to nothing, and Bi's in Bi₂Se₃ by over half.", "The gradients are those of the magnetic state, whose order, uneven filling of the orbitals or slight distortion can give a site a gradient or an asymmetry that the structure's symmetry forbids. Where it makes a site's atoms differ, the largest is given. An NQR line leaves out the hyperfine field of that order, which would split it.", "The remaining notes are on the crystal's structure and ground state.", "Nearly all the compounds of Cm from which the hull is built are copies of like elements' compounds, so a missing competing phase is likelier than usual."], "caution": "Some of these results are doubtful; see the notes after them.", "values": {"sites": {"Cm": {"Vzz_1e21_V_per_m2": null}, "Cu1": {"Vzz_1e21_V_per_m2": 7.23, "asymmetry": 0.06, "Vzz_axis": "along c", "isotope": "63Cu", "quadrupole_coupling_size_MHz": 38.4, "highest_NQR_line_MHz": 19.2}, "Cu2": {"Vzz_1e21_V_per_m2": 6.09, "asymmetry": 0.08, "Vzz_axis": "along c", "isotope": "63Cu", "quadrupole_coupling_size_MHz": 32.4, "highest_NQR_line_MHz": 16.2}, "I": {"Vzz_1e21_V_per_m2": 9.22, "asymmetry": 0.02, "isotope": "127I", "quadrupole_coupling_size_MHz": 153, "highest_NQR_line_MHz": 46.0}}}, "structure": {"cell": {"a": 4.143, "c": 8.374}, "sites": [["Cm", "2g", 0, 0, 0.2061], ["Cu", "1c", "1/3", "2/3", 0], ["Cu", "1e", "2/3", "1/3", 0], ["I", "1d", "1/3", "2/3", 0.5]], "relaxed_in": "r²SCAN+rVV10", "starting_structure": "a calculated one, made by putting other elements into a structure from the Materials Project or the Crystallography Open Database, with its cell estimated from like compounds, by learned potentials and a fit to DFT's volumes"}, "ground_state": {"method": "r²SCAN+rVV10", "program": "dft", "energy_above_hull_meV_per_atom": 0, "magnetic_order": "antiferromagnetic"}, "notes_on_the_results": {"notes": ["In 10²¹ V/m², Vzz comes out as +9.8 (asymmetry 0.06) at Cm. That isn't given as a value, since the f shell may be partly filled, and this calculation can't be relied on for which of its orbitals are filled.", "By Löwdin's projections, Cu1's d orbitals hold 9.66 electrons, and dxy + dx²−y² − (dxz + dyz)/2 − dz² is −0.02, with z along the axis of Vzz; Cu2's d orbitals hold 9.65 electrons, and dxy + dx²−y² − (dxz + dyz)/2 − dz² is +0.01, with z along the axis of Vzz. These counts move charge from anions to cations, so they compare only between sites with like neighbours, and to about 0.03 electron. A positive imbalance makes Vzz more positive, but uneven p orbitals, which aren't counted, often outweigh it.", "At I, a coarser mesh of k-points may change the gradient by up to a quarter, or by 0.04 × 10²¹ V/m² where it is small.", "The remaining notes are on the crystal's structure and ground state.", "A non-collinear magnetic order, of which none was calculated, is likely to be lower.", "r²SCAN+rVV10 can choose the wrong magnetic order in a metal."]}, "run_times": {"this_property": ["r²SCAN+rVV10 single point with electric field gradients, 2 runs (10 atoms, spin-polarised): 2.0 min (756 k-points) and 5.8 min (1,568 k-points) on 16 vCPUs (Intel Xeon).", "r²SCAN+rVV10 single point (10 atoms, 360 k-points, spin-polarised): 87 s on 16 vCPUs (Intel Xeon).", "Together these used 2.5 vCPU-hours."]}}